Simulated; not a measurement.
{"formula": "PbYInCl6", "space_group": "P-31c", "property": "relaxed structure and formation energy", "method": {"name": "r²SCAN+rVV10", "program": "dft"}, "notes": ["A learned potential took the relaxation's first steps, and DFT finished it. No distortion of lower symmetry was looked for, except any that an order of spins or orbitals brings, so the crystal may be unstable against one.", "The values with spin–orbit coupling rest on a further run, with no atom moved. All the others leave it out. In our tests on four compounds of Pb, formation energies lay 0.12 eV per atom below measured enthalpies on average without the coupling, and 0.03 below with it.", "The hull is built from a list of measured and predicted phases of these elements, in the same method. Most of those were relaxed by a learned potential and then loosely by DFT, which in a few left the potential's cell as it was.", "In our tests the cohesive energies of 22 transition metals missed by 0.4 eV per atom on average, and a compound carries its elements' errors in proportion.", "Without spin–orbit coupling, which lowers free atoms of Tl, Pb, Bi and Po, the cohesive energy is too high.", "Through its 6 Cl, Pb shares edges with 3 Y, and corners with 6 In. Through its 6 Cl, Y shares edges with 3 Pb, and corners with 6 In. Through its 6 Cl, In shares corners with 6 Pb and 6 Y.", "Our list of phases has no other structure of this formula, so none was compared.", "The gap of a halide in r²SCAN+rVV10 is typically 25 to 35% too narrow, by our tests.", "With spin–orbit coupling a gap in r²SCAN+rVV10 is usually too narrow, so it needn't be nearer the real one than the gap without."], "structure": {"cell": {"a": 7.281, "c": 12.566}, "sites": [["Pb", "2c", "1/3", "2/3", 0.25], ["Y", "2d", "2/3", "1/3", 0.25], ["In", "2b", 0, 0, 0], ["Cl", "12i", 0.0253, 0.3807, 0.6294]], "relaxed_in": "r²SCAN+rVV10", "before_relaxation": {"source": "a calculated one from the Alexandria database", "space_group": "P-31c", "cell": {"a": 7.335, "c": 13.433}, "sites": [["Pb", "2c", "1/3", "2/3", 0.25], ["Y", "2d", "2/3", "1/3", 0.25], ["In", "2b", 0, 0, 0], ["Cl", "12i", 0.026, 0.3786, 0.6365]]}}, "values": {"formation_energy_eV_per_atom": -1.869, "energy_above_hull_meV_per_atom": 55, "cohesive_energy_eV_per_atom": 3.87, "band_gap_eV": 3.76, "gap_is_direct": true, "least_direct_gap_eV": 3.76, "density_g_per_cm3": 3.59, "volume_Å3_per_atom": 32.05, "magnetic_order": "none", "formation_energy_with_spin_orbit_eV_per_atom": -1.832, "band_gap_with_spin_orbit_eV": 3.04, "least_direct_gap_with_spin_orbit_eV": 3.09, "dimensions_of_bonding": 3, "is_polar": false, "nearest_neighbours_Å": {"Y–Cl": 2.64, "Pb–Cl": 2.89, "In–Cl": 3.14}, "neighbours": {"Pb": "6 Cl at 2.89 Å [PbCl₆ octahedron, angles 77 to 95°]", "Y": "6 Cl at 2.64 Å [YCl₆ octahedron, angles 85 to 94°]", "In": "6 Cl at 3.14 Å [InCl₆ octahedron, angles 84 to 96°]", "Cl": "1 Y at 2.64 Å, 1 Pb at 2.89 Å and 1 In at 3.14 Å"}, "lowest_mixture_of_other_formulas": [{"formula": "Y2InCl7", "space_group": "Pnma", "share_of_atoms": 0.37, "formation_energy_eV_per_atom": -2.375, "structure_is_from": "the Materials Project"}, {"formula": "PbCl2", "space_group": "Pnma", "share_of_atoms": 0.333, "formation_energy_eV_per_atom": -1.464, "structure_is_from": "the Materials Project"}, {"formula": "YIn2Cl5", "space_group": "Pnma", "share_of_atoms": 0.296, "formation_energy_eV_per_atom": -1.876, "structure_is_by_analogy": true}], "energy_above_that_mixture_meV_per_atom": 55}, "notes_on_the_results": {"notes": ["The formation energy is relative to fcc Pb, hcp Y (ferromagnetic in r²SCAN+rVV10, unlike the real metal; the moments lower that metal by about 40 meV per Y atom), fcc In and Cl₂ molecules.", "No moments survive from a start with parallel spins.", "The band gap is direct, at Γ."], "on_the_method": {"known_error": "On compounds with a large volume per atom in our tests, it missed measured formation enthalpies by 0.06 eV per atom and volumes by 1.7% on average. Its competing phases and elements may have used any of our builds. Put on one zero, their energies agreed within 0.13 meV per atom in nine of ten, but about one magnetic run in fifty ended in another state."}}, "run_times": {"relaxation_and_ground_state": ["The learned potential PET-MAD, first guess at the structure, which DFT may not use (18 atoms): 10 s on 4 vCPUs (Intel Xeon).", "r²SCAN+rVV10 single point (18 atoms, 32 k-points, spin-polarised): 6 s on 16 vCPUs (AMD EPYC).", "r²SCAN+rVV10 single point (18 atoms, 12 k-points): 12 s on 4 vCPUs (Intel Xeon).", "r²SCAN+rVV10 relaxation, 3 runs (18 atoms): from 5 s (32 k-points, 2 steps) to 11 s (32 k-points, 7 steps) on 16 vCPUs (AMD EPYC), summing to 23 s.", "r²SCAN+rVV10 single point with band energies (18 atoms, 32 k-points, bands at 24 k-points): 6 s on 16 vCPUs (AMD EPYC).", "r²SCAN+rVV10 single point with band energies (18 atoms, 32 k-points, bands at 3 k-points): 17 s on 4 vCPUs (Intel Xeon).", "r²SCAN+rVV10+SOC single point with band energies, 2 runs (18 atoms, 12 k-points): 9 s (bands at 6 k-points) and 16 s (with a search for the band edges over many further k-points) on 16 vCPUs (AMD EPYC).", "Together these used 19 vCPU-minutes."]}}